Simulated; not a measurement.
{"formula": "Mn3Si5", "space_group": "P-4n2", "property": "magnetic moments under pressure", "method": {"name": "r²SCAN, from cells of slightly less and more volume with the shape and atoms relaxed, at 0 K", "program": "dft", "known_error": "In our tests of r²SCAN on three strongly magnetic metals, the net moment's fall with pressure was within 12% of the measured one in two of them, but three times too small in YFe₂, and in 29 crystals whose d ln m/d ln V was 1 or more, another meta-GGA found no magnetic order in half, and typically differed by a factor of two in the rest."}, "notes": ["The remaining notes are on the crystal's structure and ground state.", "r²SCAN can give a metal moments that are too large, or that the real one lacks, and can choose the wrong order."], "caution": "Some of these results are doubtful; see the notes after them.", "values": {"log_moment_slope_with_log_volume": null, "hydrostatic_bulk_modulus_GPa": 168}, "structure": {"cell": {"a": 5.429, "c": 12.887}, "sites": [["Mn", "2a", 0, 0, 0], ["Mn", "2c", 0, 0.5, 0.25], ["Mn", "4e", 0, 0, 0.3232], ["Mn", "4h", 0, 0.5, 0.5862], ["Si", "4f", 0.3367, 0.1633, 0.25], ["Si", "8i", 0.1512, 0.2772, 0.4443], ["Si", "8i", 0.1581, 0.8174, 0.1542]], "relaxed_in": "r²SCAN", "starting_structure": "a guess, made by putting other elements into another crystal's structure, and relaxing or resizing it with learned potentials"}, "ground_state": {"method": "r²SCAN", "program": "dft", "energy_above_hull_meV_per_atom": 54, "magnetic_order": "ferrimagnetic"}, "notes_on_the_results": {"notes": ["With 2% less and more volume (steps of 0.02 in ln V), and the shape and atoms relaxed, in the same magnetic order, the pressure changes by +3.72 and −2.98 GPa, which is a bulk modulus of 168 GPa. Each 1% of volume changes a by 0.32% and c by 0.36%.", "The integral of the spin density's size, which is 0.27 μB per atom, changes by −16.07% when squeezed and by +29.19% when stretched. Those make no single slope, as where the spin state changes. The squeezed side alone gives a d ln m/d ln V of 8.04 and the stretched side 14.59, and neither counts as a result.", "Its elastic constants didn't settle whether the structure is mechanically stable, and these results are for it with its symmetry kept."]}, "run_times": {"this_property": ["r²SCAN relaxation in a fixed cell, 5 runs (32 atoms, 256 k-points, spin-polarised): from 69 s (1 step) to 3.5 min (5 steps) on 16 vCPUs (AMD EPYC), summing to 12 min."]}}